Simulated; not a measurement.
{"formula": "SrSeO3", "space_group": "P2_1/c", "property": "point defect", "of": {"defect": "Cl on O's site", "site": ["O", "4e", 0.3539, -0.0628, 0.7657]}, "method": {"name": "r²SCAN+rVV10 supercell at one k-point, searched from several starting structures in PBEsol, corrected for its size, and set against HSE06's band edges", "program": "VASP 6.6.1, with our DFT code for the band edges and the permittivity, and pydefect 0.10.1 for the correction"}, "notes": ["The remaining notes are on the crystal's structure and ground state.", "The gap in r²SCAN+rVV10 is typically 20 to 30% too narrow, by our tests."], "caution": "Some of these results are doubtful; see the notes after them.", "structure": {"cell": {"a": 5.706, "b": 6.486, "c": 8.132, "beta": 95.38}, "sites": [["Sr", "4e", 0.1454, 0.215, 0.1746], ["Se", "4e", 0.3424, 0.6927, 0.0823], ["O", "4e", 0.0966, 0.6584, 0.5973], ["O", "4e", 0.3539, -0.0628, 0.7657], ["O", "4e", 0.2296, 0.5087, 0.9479]], "relaxed_in": "r²SCAN+rVV10", "starting_structure": "a calculated one from the Alexandria database"}, "values": {"host_band_gap_eV": 5.89, "stable_charges": [1, 0, -1], "transition_levels": [{"charges": "+1/0", "above_valence_band_eV": 2.47, "below_conduction_band_eV": 3.41}, {"charges": "0/-1", "above_valence_band_eV": 3.09, "below_conduction_band_eV": 2.8}], "formation_energy_with_fermi_level_at_valence_band_top_eV": {"+1": -0.31, "0": 2.17, "-1": 5.26}, "formation_energy_with_fermi_level_in_mid_gap_eV": 2.17, "growth_for_these_energies": {"favours_the_defect": "most", "chemical_potentials_from_elements_at_0_K_eV": {"Cl": -2.09, "O": -1.53}, "in_equilibrium_with": ["elemental Se", "solid Sr₂(Se₂O₅)(SeO₃) (structure by analogy)", "solid Sr₃(SeO₃)₂Cl₂ from the Materials Project"]}, "unpaired_electrons": {"+1": 0, "0": 1, "-1": 0}, "capture_of_a_carrier": {"charge_before": -1, "captures": "hole", "zero_phonon_line_eV": 3.09, "relaxation_energy_eV": 1.25, "mean_phonon_energy_meV": 51, "huang_rhys_factor": null, "classical_barrier_to_nonradiative_capture_eV": 0.68, "emission_peak_if_radiative_eV": 1.84, "emission_width_at_300_K_eV": 0.68}}, "ground_state": {"method": "r²SCAN+rVV10", "program": "our DFT code", "energy_above_hull_meV_per_atom": 71, "magnetic_order": "none"}, "notes_on_the_results": {"notes": ["Charges from +1 to −1 were calculated, in a supercell of 80 atoms whose images lie 11.4 Å apart. There, at one mean-value k-point, away from Γ, VASP relaxed twelve defect structures with PBEsol, and then, with r²SCAN+rVV10, the best at each charge that the defect held. A relaxation stops, often at its first step in the second functional, once it is predicted to gain under 4 meV more in the first or 8 meV in the second, and that gain is counted. One that runs out of steps may have up to 50 meV left. The size correction (after Kumagai and Oba) uses a static permittivity of 9.1 to 16.7 by axis. Of three sites it is on the one that is lowest at a charge of +1, by 0.59 and 0.69 eV in PBEsol. Its other charges were started only there, and on another site its levels may differ.", "Aligned by the mean electrostatic potential, HSE06's valence-band top lies 0.63 eV below r²SCAN+rVV10's, and its conduction-band bottom 0.45 eV above r²SCAN+rVV10's, whose gap is 4.81 eV with the supercell's settings. Unless it is said below, a deep level stays put while those edges move, so its depth changes by that edge's shift.", "At a charge of +1, it has 3 Se at 2.64 to 3.04 Å, 3 Sr at 2.90 to 3.16 Å and 4 O at 3.06 to 3.21 Å, where O had 3 Se at 1.71 to 3.15 Å, 3 Sr at 2.62 to 3.10 Å and 4 O at 2.63 to 3.25 Å, and lies 0.4 Å off the site. At a charge of 0, with one unpaired electron and 55% of the atoms' spin on one Se, it has 3 Se at 2.86 to 2.95 Å, 4 Sr at 2.89 to 3.22 Å and 7 O at 3.01 to 3.39 Å, where O had 2 Se at 1.71 to 3.03 Å, 3 Sr at 2.62 to 3.10 Å and 4 O at 2.63 to 3.53 Å, and lies 0.8 Å off the site. At a charge of −1, it has 3 Se at 2.85 to 3.10 Å, 4 Sr at 2.86 to 3.10 Å and 8 O at 2.95 to 3.48 Å, where O had 3 Se at 1.71 to 3.15 Å, 3 Sr at 2.62 to 3.10 Å and 4 O at 2.63 to 3.53 Å, and lies 1.1 Å off the site.", "At a charge of −1 the defect can capture a hole from the valence-band top, which frees 3.09 eV. The atoms then move, by 8.4 amu^½ Å in mass-weighted distance, and give 1.25 eV to phonons, so the emission peaks at 1.84 eV. Of that relaxation, 0.38 eV is the correction for the cell's size, mostly for the ions' polarisation beyond it. The motion and its forces are only those within the cell. By the forces that set off that motion, the phonons' mean energy is 51 meV, and so the Huang–Rhys factor is 25. That makes the band 0.59 eV wide at half its height in the cold, and 0.68 eV at 300 K. The two states' parabolas cross 0.68 eV up, which is the classical barrier to capture without light. Any error in HSE06's gap passes into these energies. Stiff modes rule the phonons' mean energy, and far softer ones the atoms' motion, so that Huang–Rhys factor can't be trusted. The hole is taken from its band's edge, though by this method it first traps itself in this crystal, by 0.68 eV, which would lower the zero-phonon line by as much. In our tests in GaN, this method's emission peaks were 0.15 to 0.9 eV too low.", "Cl₂ and O₂ are taken as no richer than at 1000 K and 1 bar, and all else is at 0 K. With the Fermi level less than 0.31 eV above the valence-band top, or less than 0.63 eV below the conduction-band bottom, its energy is below zero, so it would form until it had pushed the Fermi level back.", "Only the nearest neighbours are listed, so longer bonds may be left out. HSE06 often makes so wide a gap too narrow, by a few tenths of an eV or, in the widest, by over 2 eV, so levels may lie further from one edge or both than is given, and one just inside the true gap may be missed. The edges' error also passes into the formation energies of charged states, and of those with a shallow or localised carrier.", "The remaining notes are on the crystal's structure and ground state.", "The crystal's relaxation moved far from the starting structure.", "The crystal's strongest bonds, judged by their lengths, formed layers before its relaxation, and now form a three-dimensional network.", "The crystal lies 71 meV per atom above another structure of this formula, a measured one (COD 2213989) in space group P2_1/m."], "on_the_method": {"known_error": "Twenty donors' levels were 0.15 eV from measured ones on average, but the seven deeper than 0.1 eV were 0.4 off and the worst 1.4; formation energies were 0.5 eV off for Schottky and Frenkel pairs, nearly all in halides, and a like calculation of neutral oxygen vacancies was 0.8 eV off."}}, "run_times": {"this_property": ["Our DFT code, r²SCAN single point (20 atoms, 36 k-points): 25 s on 4 vCPUs (Intel Xeon).", "Our DFT code, r²SCAN single point (20 atoms, 126 k-points): 17 s on 16 vCPUs (Intel Xeon).", "Our DFT code, r²SCAN single point with band energies (20 atoms, 36 k-points, bands at 94 k-points): 16 s on 16 vCPUs (Intel Xeon).", "Our DFT code, r²SCAN single point with band energies, 2 runs (20 atoms): 23 s (60 k-points, bands at 4 k-points) and 28 s (36 k-points, bands at 10 k-points) on 4 vCPUs (Intel Xeon).", "Our DFT code, HSE06 single point (20 atoms, 24 k-points): 51 s on 16 vCPUs (Intel Xeon).", "Our DFT code, r²SCAN DFPT Γ-point phonons, permittivity and Born charges with their ground state (20 atoms, 36 k-points, further k-points of its own for the field's response): 45 s on 16 vCPUs (Intel Xeon).", "pydefect, finite-size charge corrections, 12 runs: 1 to 2 s each on 4 vCPUs (AMD EPYC), summing to 20 s.", "Its runs, timed or not, include those on the perfect crystal, and any on an element, but not those behind its hull of competing phases."]}}